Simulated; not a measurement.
{"property": "capture of carriers at a defect's level", "host": "Hf₀.₅Zr₀.₅O₂ in hafnia's polar orthorhombic form, with Hf and Zr in alternate (001) planes", "formula": "HfZrO4", "space_group": "Pc", "defect": "La on a site of Hf next to Mg on a site of Hf", "symbol": "La_Hf–Mg_Hf", "level": "(+1/0)", "series": ["Capture at the levels of La_Hf–Mg_Hf in Hf₀.₅Zr₀.₅O₂ in hafnia's polar orthorhombic form, with Hf and Zr in alternate (001) planes", "Capture at the (+1/0) level of La_Hf in Hf₀.₅Zr₀.₅O₂ in hafnia's polar orthorhombic form, with Hf and Zr in alternate (001) planes, alone and with a neighbouring defect", "Capture at the (+1/0) level of Mg_Hf in Hf₀.₅Zr₀.₅O₂ in hafnia's polar orthorhombic form, with Hf and Zr in alternate (001) planes, alone and with a neighbouring defect"], "method": "Every value is calculated by DFT, and not measured, in our plane-wave PAW DFT code. Each is under its method's name: the screened hybrid HSE06; DD-r²SCAN, which is r²SCAN with a share of 1/ε∞ = 0.205 of unscreened exact exchange; the middle-range hybrid HISS; or plain r²SCAN, whose gap is too narrow. The cell has 144 sites, on r²SCAN's lattice, with one mean-value k-point and smooth cutoffs centred on 510 eV (HSE06 and HISS) and 540 eV (DD-r²SCAN and r²SCAN). Each charge's start came from a search of many sites, shapes and spins in r²SCAN and HSE06, on an earlier build. HSE06 relaxed those starts. To find two states that a downhill path joins, one charge's structure is then given the other charge and relaxed. Each method relaxed both states at those spins, and followed each along the line through the minima, with closed shells kept unpolarised. Lower electronic states were searched for at both minima's structures, and not at the other points. The points take a looser SCF tolerance than the default, which moved a test's energy by under 0.2 meV. Where the carrier leaves its orbital on the defect, the difference of the two curves is extended as a straight line. Levels have Kumagai and Oba's correction (Phys. Rev. B 89, 195205), and count from that method's own band edges. The ions beyond the cell are added, as a second vibration that a point charge displaces, to the relaxation energies, Huang–Rhys factors, light, barriers and cross-sections. Cross-sections follow Alkauskas, Yan and Van de Walle (Phys. Rev. B 90, 075202), on each method's anharmonic curves. All take HSE06's electron–phonon coupling with the bands within 26 meV of the edge, uncorrected for the cell's charge, and a point charge's Sommerfeld factor at HSE06's harmonic mean mass. That analysis is by our own code. There is no spin–orbit coupling, dispersion term, vibrational entropy or narrowing of the gap by vibrations.", "lab_check": {"result": "This kind missed most of the marks that were set before it was compared with measurements. Only its levels passed. The figures are HSE06's, mostly for Si, Ge and GaN, and no gate oxide or silicon nitride was checked.", "levels": "Passed in HSE06 and DD-r²SCAN, and missed in the other two. 55 of 57 were found, and missed by 0.13 eV on average (10% of the gap), and by up to 0.67. DD-r²SCAN's missed by 0.13, HISS's by 0.18 and r²SCAN's by 0.28. Differences within a host missed by 0.14 eV, which is 90% of their mean size, though those over 0.2 eV had the right sign in 93% of pairs. The only three in oxides (Ga₂O₃ and ZnO) were all about 0.4 eV too shallow (34 to 71% of their depth). HSE06's gaps of GaN and AlN are 8% too narrow, and the other hybrids' 5 to 16% too wide. Oxides' gaps may be further off.", "relaxation_energies": "Missed. 20 were too large by 0.17 eV on average (53% of the measured mean), as an offset and not a factor, and the other hybrids' were larger still. In GaN about 0.07 eV of that comes from how the measured ones are defined. Changes within a host were good to 28%, and those over 0.1 eV had the right sign in 96% of pairs. Ten phonon energies were 37% too low, largely as they leave out the ions beyond the cell.", "light": "Missed. All 16 energies were too low, by 0.45 eV on average (17%; DD-r²SCAN's missed by 12% and HISS's by 11%) and by up to 1.3 in ZnO, though changes over 0.2 eV within a host all had the right sign. Ten widths in GaN were within 11% on average, but their order was unreliable.", "cross_sections": "Missed badly. 30 of 44 got a value. The 16 that release under three times their relaxation energy were off by a median factor of 10, and by up to 10⁵. The other 14 were off by a median factor of about 6,000, and by up to 10¹⁰ or more, nearly all too low, as were all 7 at attractive centres.", "barriers": "Missed. The cross-sections' own had a value for only 11, which missed by 0.02 eV on average, or as much as their size. Of the 16 classical barriers on the curves, 8 were under 0.1 eV, and the rest were 0.12 to 2.3 eV. So a high barrier or a small cross-section here doesn't show that the real capture is slow."}, "known_error": "A random sample, of 69 levels of 25 defects, was repeated in HSE06 in a cell about twice as large, at one k-point. In gaps over 2 eV the levels moved by 0.3% of the gap on average, the relaxation energies by 1.5% of their mean and the barriers by 5% of theirs. In narrower gaps those were 1.3%, 7% and 27%, the last mostly in a few cases. Cross-sections typically moved under twofold, but at worst by over 10⁵ (in Ge). By the later, fuller set of those repeats, about one in nine distances between the minima, and one in seven Huang–Rhys factors, moved by 10% or more. Searching 26 crossings in all coordinates changed their barriers by about 20% of their mean, and lowered 5 by over 0.1 eV. In a small cell, VASP's HSE06 repeated 172 sums of the two relaxation energies to 0.3% of their mean in the wider gaps, and to 0.5% in the narrower. In one more it ended in another electronic state, and was 55% higher. A barrier that rests on an extended curve is rough. Searching 61 defects again, with three times the random moves, found a lower state at 7 of their 183 stable charges (4%).", "definitions": "Q is the mass-weighted distance along the straight line from the higher charge's minimum (x = 0) to the lower's (x = 1). A charge's relaxation energy is its energy at the other's structure above its own minimum. Its phonon energy is from the cell's curvature along Q about that minimum, and its Huang–Rhys factor counts the phonons in its relaxation. A barrier on the curves is the least classical energy at which the two states meet, with the carrier at its band's edge. Tunnelling or a crossing off the line can make a real activation energy far lower, and a repulsive centre's field adds to it. Marcus's is (released − λ)²/4λ, for the mean relaxation energy λ, where the two are within twofold. A capture is inverted if it releases more than the final charge's relaxation energy. Light's energies are vertical ones, between the level and that band's edge. They're given where they lie in the gap and both charges keep the carrier on the defect, and don't show that it glows. A width is at half height, for a Gaussian. It takes one vibration along the line for all those in the cell, and so is narrower than they would give wherever soft and stiff ones both take part. A cross-section is for direct capture by many phonons alone, into one final structure, and is the coefficient over √(3kT/m), with the density-of-states mass. It leaves out capture through excited or hydrogen-like states, other vibrations, Auger capture and light, so a real one can be far larger. The carrier is taken to be in its band, though many oxides trap holes by themselves. A host's atom between the sites, with an empty site beside it, has sometimes just swung aside by about 1 Å, with its bonds whole. A small v is a vacancy.", "notes_with_values_in_HSE06_unless_they_name_another_method": ["In this host HSE06 traps a hole with no defect, about 0.35 eV from its band's edge. So a defect binds one only by as much as its level is deeper than that.", "Some of these results are doubtful; see the notes after them."], "band_gap_eV": {"HSE06": 5.62, "DD-r²SCAN": 6.33, "HISS": 6.49, "r²SCAN": 4.47}, "level_above_valence_band_eV": {"HSE06": 0.59, "DD-r²SCAN": 0.95, "HISS": 1.01, "r²SCAN": -0.01}, "distance_between_the_minima_u½Å": {"HSE06": 2.96, "DD-r²SCAN": 2.97, "HISS": 3.03, "r²SCAN": 2.54}, "longest_move_of_an_atom_Å": {"HSE06": 0.21, "DD-r²SCAN": 0.22, "HISS": 0.23, "r²SCAN": 0.19}, "part_of_each_relaxation_energy_from_ions_beyond_the_cell_eV": 0.29, "states": [{"charge": 1, "net_spin_μB": 2, "structure_in_HSE06": "One Mg lies 0.43 Å from a 7-fold site of Hf, with 6 O at 2.00 to 2.25 Å. One La lies on a 7-fold site of Hf, with 8 O at 2.28 to 2.98 Å. Those two atoms are 3.96 Å apart. Of the host's other atoms, these have drawn together: O–O from 2.72 to 1.47 Å and O–Hf from 3.44 to 2.58 Å.", "relaxation_is_a_rough_one_from_an_extended_curve_in": "HSE06, DD-r²SCAN and r²SCAN", "relaxation_energy_eV": {"HSE06": 1.07, "DD-r²SCAN": 1.17, "HISS": 1.3, "r²SCAN": 0.94}, "phonon_energy_meV": {"HSE06": 31, "DD-r²SCAN": 32, "HISS": 33, "r²SCAN": 25}, "Huang_Rhys_factor": {"HSE06": 29.0, "DD-r²SCAN": 31.0, "HISS": 34.0, "r²SCAN": 30.0}}, {"charge": 0, "net_spin_μB": 1, "structure_in_HSE06": "One Mg lies 0.43 Å from a 7-fold site of Hf, with 6 O at 1.99 to 2.27 Å. One La lies on a 7-fold site of Hf, with 8 O at 2.20 to 2.98 Å. Those two atoms are 3.97 Å apart. Of the host's other atoms, these have drawn together: O–O from 2.72 to 1.47 Å and O–Hf from 3.44 to 2.58 Å.", "relaxation_energy_eV": {"HSE06": 1.54, "DD-r²SCAN": 1.59, "HISS": 1.71, "r²SCAN": 1.11}, "phonon_energy_meV": {"HSE06": 34, "DD-r²SCAN": 34, "HISS": 35, "r²SCAN": 33}, "Huang_Rhys_factor": {"HSE06": 40.0, "DD-r²SCAN": 41.0, "HISS": 44.0, "r²SCAN": 29.0}}], "electron_capture": {"reaction": "La_Hf–Mg_Hf(+1) + e⁻ → La_Hf–Mg_Hf(0)", "centre": "attractive", "energy_released_eV": {"HSE06": 5.03, "DD-r²SCAN": 5.38, "HISS": 5.49, "r²SCAN": 4.47}, "barrier_rests_on_an_extended_curve_in": "HSE06, DD-r²SCAN, HISS and r²SCAN", "barrier_on_the_curves_eV": {"r²SCAN": "over 2.5"}, "Marcus's_barrier_eV": {"HSE06": "over 2.5", "DD-r²SCAN": "over 2.5", "HISS": "over 2.5", "r²SCAN": "over 2.5"}, "emitted_light_eV": {"HSE06": 3.49, "DD-r²SCAN": 3.79, "HISS": 3.78, "r²SCAN": 3.36}, "its_width_at_0_K_eV": {"HSE06": 0.64, "DD-r²SCAN": 0.65, "HISS": 0.68, "r²SCAN": 0.53}, "doubts_on_the_cross_section": "In HSE06 the capture releases over three times its relaxation energy, where one vibration gives far too little, and other routes usually take over. An attractive centre often captures much faster through its hydrogen-like states.", "direct_multiphonon_cross_section_at_300_K_cm²": {"HSE06": "under 1e-24", "DD-r²SCAN": "under 1e-24", "HISS": "under 1e-24", "r²SCAN": "under 1e-24"}, "in_HSE06": {"coupling_eV_per_u½Å": 0.014, "coupling_taken_at": "La_Hf–Mg_Hf(+1)", "Sommerfeld_factor_at_300_K": 9.2}}, "hole_capture": {"reaction": "La_Hf–Mg_Hf(0) + h⁺ → La_Hf–Mg_Hf(+1)", "centre": "neutral", "energy_released_eV": {"HSE06": 0.59, "DD-r²SCAN": 0.95, "HISS": 1.01, "r²SCAN": -0.01}, "barrier_rests_on_an_extended_curve_in": "HSE06, DD-r²SCAN and r²SCAN", "barrier_on_the_curves_eV": {"HSE06": 0.07, "DD-r²SCAN": 0.01, "HISS": 0.02}, "Marcus's_barrier_eV": {"HSE06": 0.1, "DD-r²SCAN": 0.03, "HISS": 0.04, "r²SCAN": 0.26}, "absorbed_light_that_frees_the_carrier_eV": {"HSE06": 2.12, "DD-r²SCAN": 2.54, "HISS": 2.72, "r²SCAN": 1.11}, "direct_multiphonon_cross_section_at_300_K_cm²": {"HSE06": 5.1e-16, "DD-r²SCAN": 3.8e-15, "HISS": 2.9e-15, "r²SCAN": 3.1e-19}, "its_range_among_the_hybrids_in_decades": 0.9, "in_HSE06": {"coupling_eV_per_u½Å": 0.015, "coupling_taken_at": "La_Hf–Mg_Hf(+1)", "Sommerfeld_factor_at_300_K": 1.0, "coefficient_at_300_K_cm³_per_s": 3.8e-09, "cross_section_cm²": {"150 K": 3.8e-16, "450 K": 6.3e-16}, "its_activation_energy_near_300_K_eV": 0.01}}, "agreement_between_methods": {"the_level_lies": {"in the gap's lower half": "HSE06, DD-r²SCAN and HISS", "outside the gap": "r²SCAN"}, "the_lower_barrier_on_the_curves_is": {"the hole's": "HSE06, DD-r²SCAN, HISS and r²SCAN"}, "the_electron's_capture_is": {"inverted": "HSE06, DD-r²SCAN, HISS and r²SCAN"}, "the_hole's_capture_is": {"not inverted": "HSE06, DD-r²SCAN, HISS and r²SCAN"}, "range_of_λ_among_the_hybrids_as_percent_of_its_mean": 14}, "atoms_in_HSE06": {"orbital_that_takes_the_carrier": "By Löwdin's projections at x = 0.5 and one k-point, which can make like atoms differ, it has 41% on O8 (mostly p), 30% on O15 (mostly p) and 6% on La1 (mostly p), and 10% on the half of the atoms that is furthest from the defect.", "bonds_and_near_distances_that_change_most_Å_from_+1_to_0": ["O8–O15 2.09 → 2.41", "Zr2–O15 2.212 → 2.072", "O8–La1 2.307 → 2.205", "O14–Zr1 2.167 → 2.266", "Zr1–O8 2.116 → 2.023", "Hf1–O16 2.049 → 2.120", "O13–La1 3.290 → 3.352"], "columns": "atom | place at x = 0, in Å from the defect's middle | move to x = 1, in Å | moments at x = 0 and 1, in μB | Bader charges likewise", "nearest_atoms": ["Mg1 | 1.30 1.49 -0.06 | -0.02 0.00 0.01 | 0.00 0.00 | 1.76 1.76", "La1 | -1.30 -1.49 0.06 | 0.00 -0.03 0.01 | 0.05 0.00 | 2.21 2.19", "O1 | -0.06 2.09 1.28 | -0.01 0.01 0.00 | 0.00 0.00 | -1.43 -1.43", "O2 | 1.31 -0.40 -0.72 | 0.00 0.00 0.00 | 0.00 0.00 | -0.79 -0.79", "O3 | 2.51 2.49 -1.34 | -0.01 0.00 0.01 | 0.00 0.00 | -1.43 -1.44", "O4 | 2.62 2.36 1.26 | -0.01 -0.01 0.00 | 0.01 0.01 | -1.42 -1.43", "O5 | -0.25 2.15 -1.34 | -0.02 -0.01 0.03 | 0.00 0.00 | -1.41 -1.42", "O6 | 2.75 -0.12 -0.68 | 0.00 0.00 0.00 | 0.00 0.00 | -0.80 -0.80", "O7 | -2.73 -2.71 1.35 | -0.01 -0.02 0.02 | 0.00 0.00 | -1.36 -1.37", "O8 | -2.15 0.51 -0.72 | -0.03 -0.20 -0.07 | 0.49 0.00 | -1.05 -1.36", "O9 | -0.55 -0.53 2.05 | 0.01 -0.01 0.02 | 0.03 0.03 | -1.34 -1.34", "O10 | -0.06 -2.97 -1.30 | 0.01 -0.02 -0.01 | 0.00 0.00 | -1.39 -1.40", "O11 | -0.01 -3.05 1.35 | 0.02 -0.04 0.03 | 0.02 0.00 | -1.37 -1.38", "O12 | -2.92 -2.69 -1.31 | -0.02 -0.03 0.00 | 0.00 0.00 | -1.37 -1.37", "O13 | -0.68 -0.65 -3.06 | 0.01 0.01 -0.04 | 0.01 0.00 | -1.37 -1.38", "Hf1 | -4.02 1.11 0.08 | 0.11 0.03 -0.10 | 0.00 0.00 | 2.78 2.78", "Zr1 | -1.53 1.14 -2.65 | -0.07 -0.01 0.10 | 0.00 0.00 | 2.71 2.72", "O14 | 0.01 2.06 -3.87 | 0.00 0.01 0.02 | 0.00 0.00 | -1.39 -1.39", "O15 | -2.85 2.41 -1.21 | -0.03 0.16 -0.05 | 0.37 0.00 | -1.14 -1.37", "O16 | -5.32 2.08 1.34 | 0.03 -0.02 -0.03 | 0.00 0.00 | -1.38 -1.39", "Zr2 | -4.27 3.46 -2.55 | 0.02 0.00 0.00 | 0.02 0.00 | 2.74 2.74"]}, "curves_in_HSE06": {"columns": "x | Q in u½Å | the cell's energy in eV above its own minimum, of La_Hf–Mg_Hf(+1) | of La_Hf–Mg_Hf(0). Brackets mark a point that the curve leaves out, as one charge's electrons are changing their state there or before it, and a dash one that wasn't obtained.", "points": ["-1.45 | -4.28 | 2.614 | –", "-1.09 | -3.23 | 1.419 | –", "-0.74 | -2.19 | 0.620 | –", "-0.39 | -1.15 | 0.162 | (1.971)", "0.00 | 0.00 | 0.000 | 1.252", "0.25 | 0.74 | 0.059 | 0.696", "0.50 | 1.48 | 0.222 | 0.306", "0.75 | 2.22 | 0.456 | 0.076", "1.00 | 2.96 | (0.682) | 0.000", "1.34 | 3.96 | (0.826) | 0.137", "1.71 | 5.06 | – | 0.598", "2.09 | 6.18 | – | 1.399", "2.48 | 7.35 | – | 2.600"]}, "host_crystal": {"primitive_cell_Å": ["0.0000 5.0511 0.0000", "-0.0077 0.0000 5.0781", "5.2654 0.0000 -0.0080"], "supercell_matrix": [[-2, 1, -1], [1, -2, -1], [-1, -2, 1]], "nearest_image_Å": 12.5, "means_over_directions_in_r²SCAN": {"optical_permittivity": 4.88, "static_permittivity": 23.6, "mean_longitudinal_optical_phonon_meV": 83}, "masses_of_one_band_and_valley_in_HSE06": {"electron": {"density_of_states": 1.8, "harmonic_mean": 1.8}, "hole": {"density_of_states": 2.5, "harmonic_mean": 1.7}}}, "notes_on_the_results": {"notes_with_values_in_HSE06_unless_they_name_another_method": ["The search for starts, in HSE06 or r²SCAN, met a state well under its own lowest La_Hf–Mg_Hf(+1), at this charge or another, in which the host had rearranged further or another defect had formed. That state wasn't taken as a start.", "The search for starts, in HSE06 or r²SCAN, met a state well under its own lowest La_Hf–Mg_Hf(0), at this charge or another, in which the host had rearranged further or another defect had formed. That state wasn't taken as a start.", "In r²SCAN the level lies outside the gap, so one of the two charges would give up its carrier to a band.", "With no defect, this host traps two holes in HSE06 as an O–O bond, and this level is little deeper than that, if at all. "]}, "run_times": ["HSE06 relaxation and search for lower electronic states in our DFT code, 3 runs (144 atoms): 31 to 42 s each on one H100.", "HSE06 in our DFT code: both charges' relaxations, the points of both curves, and the searches for lower electronic states (144 atoms): 259 s on one H100.", "HSE06 relaxation of the perfect supercell, and band edges in the primitive cell, in our DFT code (144 atoms): 24 s on one H200.", "HSE06 electron–phonon couplings with the band edges in our DFT code (144 atoms): 112 s on one H100.", "DD-r²SCAN in our DFT code: both charges' relaxations, the points of both curves, and the searches for lower electronic states (144 atoms): 339 s on one H100.", "DD-r²SCAN relaxation of the perfect supercell, and band edges in the primitive cell, in our DFT code (144 atoms): 24 s on one H200.", "HISS in our DFT code: both charges' relaxations, the points of both curves, and the searches for lower electronic states (144 atoms): 541 s on one H100.", "HISS relaxation of the perfect supercell, and band edges in the primitive cell, in our DFT code (144 atoms): 34 s on one H200.", "r²SCAN in our DFT code: both charges' relaxations, the points of both curves, and the searches for lower electronic states (144 atoms): 1,287 s on 32 vCPUs (Intel Xeon 6975P-C).", "r²SCAN relaxation of the perfect supercell, and band edges in the primitive cell, in our DFT code (144 atoms): 17 s on 32 vCPUs (AMD EPYC)."]}